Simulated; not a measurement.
{"material": "AlN with Li on 16.7% of the cation sites and Ta on 16.7% of the cation sites, stress-free", "series": ["AlN with 8 Li on cation sites and 8 X on cation sites, in a cell of 48 formula units, stress-free: the element X changes", "AlN with n Li on cation sites and n Ta on cation sites, in a cell of 48 formula units, stress-free: the number n changes"], "method": "Plane-wave PAW DFT in our DFT code, with static nuclei, in a neutral periodic cell of 48 formula units, Al32Li8Ta8N48. Structures were searched with the learned potential PET-MAD, which also proposed the steps, and relaxed on r²SCAN+rVV10's forces at the k-point (¼, ¼, ¼). Values in r²SCAN, PBEsol and LDA are each relaxed again in that functional, on its own lattice, and HSE06's are single points on the r²SCAN+rVV10 structures. Energies, gaps and charges are taken on four k-points that include Γ, after a search for lower electronic states, which also tries spin in the main method, and in the others if the gap is narrow. A gap is between the last filled and the first empty level there, a defect's included. The smooth cutoff is centred at 570 eV, or 510 eV in HSE06. The cell's size and c/a are free, and it keeps its hexagonal or cubic shape. The cations are in one fixed quasi-random arrangement. Coordinations are Hoppe's effective ones, with their weighted bond lengths. The layered structure is the wurtzite's own cell, relaxed with each column's mean buckling held at zero, so it needn't be a minimum. Rock salt and zinc blende have a quasi-random arrangement of their own. Two cells' levels are lined up by the mean electrostatic potential at their N atoms. There is no vibrational, surface or interface energy.", "known_errors": ["The checks against measurements give mean differences, for r²SCAN+rVV10 unless another method is named. Our marks were set beforehand. A value's is in brackets, and changes between compositions or stresses have to be within 50% of their size, with 80% going the right way.", "The lattice constant a, against AlScN and GaScN films: 0.8% off on 13 values (mark 1%); the changes are 31% off; 9 of 9 go the right way. This met our marks.", "The ratio c/a, against AlScN, AlBN, GaScN and ZnMgO films: 0.9% off on 20 values (mark 1.5%); the changes are 33% off; 12 of 12 go the right way. This met our marks.", "The HSE06 gap, against AlScN, AlBN, AlYN and ZnMgO films: 12% off on 13 values (mark 10%); the changes are 39% off; 7 of 8 go the right way. This missed our marks.", "The dopant's share past which rock salt is lower than wurtzite, against where it first appears in films: 33% off on 4 values (mark 25%). This missed our marks. It's 49% against 35 to 40% in AlScN, 37% against 58% in ZnMgO, and 19% against 30% in AlCrN.", "Other dopants weren't checked, nor the effects of vacancies or strain.", "VASP's r²SCAN+rVV10 differs by 1% on 7 energies (of 339 meV per formula unit on average).", "In undoped crystals, on 33 energies (of 350 meV per formula unit on average), the differences from the RPA are 3% for r²SCAN+rVV10, 5% for r²SCAN, 9% for PBEsol, 6% for LDA and 4% for HSE06.", "A doped cell's stress-free phases are searched twice, the second time harder. So a lower form may remain.", "Another quasi-random arrangement of the dopants changed 36 energies between phases by 5% on average, and 27 meV per formula unit at most."], "energy_over_the_wurtzite_phase_meV_per_formula_unit": {"layered hexagonal (held flat)": {"r²SCAN+rVV10": 37.5, "r²SCAN": 45.0, "PBEsol": 13.5, "LDA": 9.5, "HSE06": 34.9, "methods_agree_on_the_sign": "yes"}, "rock salt": {"r²SCAN+rVV10": -18.0, "r²SCAN": 23.6, "PBEsol": -80.3, "LDA": -98.4, "HSE06": -15.8, "methods_agree_on_the_sign": "no"}, "zinc blende": {"r²SCAN+rVV10": 45.9, "r²SCAN": 42.1, "PBEsol": 47.1, "LDA": 55.4, "HSE06": 51.9, "methods_agree_on_the_sign": "yes"}}, "lowest_of_these": {"r²SCAN+rVV10": "rock salt", "r²SCAN": "wurtzite", "PBEsol": "rock salt", "LDA": "rock salt", "HSE06": "rock salt"}, "changes": {"from": "AlN, stress-free", "the layered hexagonal (held flat) phase's energy over the wurtzite phase's, in meV per formula unit": {"r²SCAN+rVV10": -179.9, "r²SCAN": -182.4, "PBEsol": -171.2, "LDA": -171.7, "HSE06": -181.0, "methods_agree_on_the_sign": "yes"}, "the rock salt phase's energy over the wurtzite phase's, in meV per formula unit": {"r²SCAN+rVV10": -318.9, "r²SCAN": -318.6, "PBEsol": -289.0, "LDA": -292.4, "HSE06": -306.2, "methods_agree_on_the_sign": "yes"}, "the zinc blende phase's energy over the wurtzite phase's, in meV per formula unit": {"r²SCAN+rVV10": -2.0, "r²SCAN": -6.2, "PBEsol": 2.6, "LDA": 10.3, "HSE06": -0.4, "methods_agree_on_the_sign": "no"}, "the wurtzite phase's gap, in eV": {"r²SCAN+rVV10": -3.9, "r²SCAN": -3.92, "PBEsol": -3.3, "LDA": -3.53, "HSE06": -3.9, "methods_agree_on_the_sign": "yes"}, "the wurtzite phase's last filled and first empty levels, in eV": {"HSE06": [1.81, -2.08]}}, "phases": {"wurtzite": {"search": "PET-MAD relaxed 51 starts, of which 49 kept this phase, and r²SCAN+rVV10 refined 2.", "r²SCAN+rVV10": {"a_A": 3.219, "c_A": 4.845, "c_over_a": 1.505, "mean_u": 0.4007, "least_and_most_buckling_of_a_column_A": [0.3, 0.59], "volume_per_cation_site_A3": 21.74, "by_element": {"Al": {"coordination": 3.9, "bond_A": 1.888, "bader_charge_e": 2.5}, "Li": {"coordination": 3.8, "bond_A": 2.028, "bader_charge_e": 0.87}, "Ta": {"coordination": 4.0, "bond_A": 1.967, "bader_charge_e": 2.54}, "N": {"coordination": 3.8, "bond_A": 1.921, "bader_charge_e": -2.23}}}, "r²SCAN": {"a_A": 3.222, "c_A": 4.868}, "PBEsol": {"a_A": 3.237, "c_A": 4.792}, "LDA": {"a_A": 3.225, "c_A": 4.684}, "gap_eV": {"r²SCAN+rVV10": 0.99, "r²SCAN": 0.98, "PBEsol": 0.81, "LDA": 0.89, "HSE06": 1.73}}, "layered hexagonal (held flat)": {"r²SCAN+rVV10": {"a_A": 3.361, "c_A": 4.258, "c_over_a": 1.267, "mean_u": 0.5, "least_and_most_buckling_of_a_column_A": [0.0, 0.0], "volume_per_cation_site_A3": 20.82, "by_element": {"Al": {"coordination": 4.3, "bond_A": 1.936, "bader_charge_e": 2.52}, "Li": {"coordination": 4.2, "bond_A": 2.068, "bader_charge_e": 0.88}, "Ta": {"coordination": 4.5, "bond_A": 1.995, "bader_charge_e": 2.54}, "N": {"coordination": 4.3, "bond_A": 1.966, "bader_charge_e": -2.25}}}, "r²SCAN": {"a_A": 3.365, "c_A": 4.268}, "PBEsol": {"a_A": 3.372, "c_A": 4.246}, "LDA": {"a_A": 3.345, "c_A": 4.206}, "gap_eV": {"r²SCAN+rVV10": 1.23, "r²SCAN": 1.26, "PBEsol": 0.95, "LDA": 0.9, "HSE06": 1.93}, "last_filled_and_first_empty_levels'_shifts_from_the_wurtzite_phase_eV": {"HSE06": [-0.25, -0.06]}}, "rock salt": {"search": "PET-MAD relaxed 51 starts, of which 51 kept this phase, and r²SCAN+rVV10 refined 2.", "r²SCAN+rVV10": {"a_A": 4.137, "volume_per_cation_site_A3": 17.7, "by_element": {"Al": {"coordination": 5.7, "bond_A": 2.033, "bader_charge_e": 2.54}, "Ta": {"coordination": 5.5, "bond_A": 2.053, "bader_charge_e": 2.62}, "Li": {"coordination": 5.7, "bond_A": 2.129, "bader_charge_e": 0.88}, "N": {"coordination": 5.7, "bond_A": 2.054, "bader_charge_e": -2.27}}}, "r²SCAN": {"a_A": 4.143}, "PBEsol": {"a_A": 4.141}, "LDA": {"a_A": 4.107}, "gap_eV": {"r²SCAN+rVV10": 1.22, "r²SCAN": 1.26, "PBEsol": 0.86, "LDA": 0.8, "HSE06": 1.94}, "last_filled_and_first_empty_levels'_shifts_from_the_wurtzite_phase_eV": {"HSE06": [-0.38, -0.18]}}, "zinc blende": {"search": "PET-MAD relaxed 51 starts, of which 51 kept this phase, and r²SCAN+rVV10 refined 2.", "r²SCAN+rVV10": {"a_A": 4.469, "volume_per_cation_site_A3": 22.32, "by_element": {"Al": {"coordination": 3.8, "bond_A": 1.888, "bader_charge_e": 2.49}, "Ta": {"coordination": 3.9, "bond_A": 1.939, "bader_charge_e": 2.47}, "Li": {"coordination": 3.7, "bond_A": 2.045, "bader_charge_e": 0.87}, "N": {"coordination": 3.8, "bond_A": 1.918, "bader_charge_e": -2.21}}}, "r²SCAN": {"a_A": 4.478}, "PBEsol": {"a_A": 4.477}, "LDA": {"a_A": 4.438}, "gap_eV": {"r²SCAN+rVV10": 0.94, "r²SCAN": 0.96, "PBEsol": 0.69, "LDA": 0.66, "HSE06": 1.59}, "last_filled_and_first_empty_levels'_shifts_from_the_wurtzite_phase_eV": {"HSE06": [-0.09, -0.24]}}}, "r²SCAN+rVV10_structure_of_the_wurtzite_phase": {"cell_A": [[9.658, 0.0, 0.0], [0.0, 11.152, 0.0], [0.0, 0.0, 9.691]], "fractional_positions": {"Al": "0.9839 0.0037 0.0077; 0.1607 0.2376 0.0060; 0.0044 0.1593 0.2552; 0.9903 0.9973 0.5050; 0.1595 0.2479 0.5042; 0.9940 0.1690 0.7522; 0.1652 0.4059 0.7457; 0.0005 0.6733 0.2714; 0.1620 0.9258 0.2533; 0.9956 0.4984 0.5143; 0.9964 0.6709 0.7290; 0.1545 0.9461 0.7707; 0.3273 0.1708 0.2527; 0.4978 0.3976 0.2530; 0.4965 0.2462 0.5268; 0.3319 0.4930 0.0079; 0.5027 0.7559 0.9877; 0.4921 0.9277 0.2582; 0.5305 0.7432 0.5035; 0.5026 0.9120 0.7555; 0.8267 0.2340 0.9978; 0.6497 0.1581 0.2530; 0.6591 0.9927 0.4955; 0.8269 0.2356 0.5058; 0.6704 0.1534 0.7501; 0.8255 0.4089 0.7472; 0.6543 0.4915 0.9826; 0.8271 0.9232 0.2495; 0.6676 0.4991 0.5130; 0.8361 0.7515 0.5033; 0.6720 0.6680 0.7626; 0.8275 0.9182 0.7649", "Li": "0.1648 0.4046 0.2503; 0.3394 0.0027 0.0134; 0.3415 0.0301 0.4667; 0.3207 0.1577 0.7335; 0.5004 0.4223 0.7420; 0.3557 0.6498 0.7659; 0.6587 0.9885 0.0055; 0.8325 0.7601 0.9931", "Ta": "0.9964 0.4980 0.9825; 0.1667 0.7604 0.9613; 0.2741 0.8275 0.5651; 0.4888 0.2439 0.9420; 0.3310 0.6705 0.2321; 0.3253 0.4950 0.4959; 0.8370 0.4068 0.2489; 0.6756 0.6663 0.2162", "N": "0.9946 0.9993 0.2025; 0.1580 0.2385 0.1953; 0.9927 0.1623 0.4472; 0.1510 0.4181 0.4538; 0.9921 0.0057 0.6979; 0.1448 0.2521 0.6937; 0.9935 0.1686 0.9478; 0.1691 0.4135 0.9491; 0.9875 0.5125 0.1855; 0.1542 0.7534 0.1894; 0.9852 0.6540 0.4590; 0.1491 0.9076 0.4488; 0.9954 0.4967 0.7140; 0.1641 0.7632 0.7347; 0.0007 0.6626 0.9351; 0.1542 0.9297 0.9590; 0.3269 0.0028 0.2260; 0.4969 0.2448 0.1850; 0.3323 0.1996 0.4463; 0.5096 0.4140 0.4510; 0.3239 0.9636 0.6782; 0.5085 0.2416 0.7219; 0.3176 0.1679 0.9445; 0.4888 0.4208 0.9523; 0.3455 0.5001 0.2085; 0.5042 0.7594 0.1955; 0.3478 0.6725 0.4394; 0.4945 0.8975 0.4513; 0.3162 0.4947 0.6858; 0.5133 0.7454 0.6927; 0.3362 0.6611 0.9862; 0.4870 0.9058 0.9401; 0.6596 0.9974 0.2226; 0.8287 0.2401 0.1973; 0.6580 0.1659 0.4516; 0.8315 0.4083 0.4489; 0.6650 0.9943 0.6908; 0.8281 0.2472 0.6973; 0.6692 0.1633 0.9440; 0.8232 0.4065 0.9507; 0.6648 0.4832 0.1921; 0.8402 0.7535 0.2089; 0.6751 0.6551 0.4281; 0.8305 0.9128 0.4473; 0.6823 0.5087 0.7017; 0.8309 0.7523 0.6985; 0.6586 0.6556 0.9700; 0.8388 0.9214 0.9500"}}, "run_times": ["one phase's search with PET-MAD, and its r²SCAN+rVV10 relaxations in our DFT code, 6 runs (96 atoms): 130 to 579 s each on 8 vCPUs (AMD EPYC 9755, Intel Xeon).", "one route's r²SCAN+rVV10 relaxations and elastic bands in our DFT code, with starts and steps from PET-MAD (96 atoms): 507 s on 8 vCPUs (AMD EPYC 9755).", "r²SCAN+rVV10 single points in our DFT code, with a search for lower electronic states and Bader charges (96 atoms): 873 s on 8 vCPUs (AMD EPYC 9755).", "the phases, bands and saddle relaxed again in r²SCAN, in our DFT code, with steps from PET-MAD (96 atoms): 196 s on 8 vCPUs (AMD EPYC 9755).", "r²SCAN single points in our DFT code, with a search for lower electronic states (96 atoms): 227 s on 8 vCPUs (AMD EPYC 9755).", "the phases, bands and saddle relaxed again in PBEsol, in our DFT code, with steps from PET-MAD (96 atoms): 195 s on 8 vCPUs (AMD EPYC 9755).", "PBEsol single points in our DFT code, with a search for lower electronic states (96 atoms): 132 s on 8 vCPUs (AMD EPYC 9755).", "the phases, bands and saddle relaxed again in LDA, in our DFT code, with steps from PET-MAD (96 atoms): 202 s on 8 vCPUs (AMD EPYC 9755).", "LDA single points in our DFT code, with a search for lower electronic states (96 atoms): 174 s on 8 vCPUs (AMD EPYC 9755).", "HSE06 single points in our DFT code, with a search for lower electronic states (96 atoms): 88 s on one H100."]}